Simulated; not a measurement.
{"formula": "Sr2RhIr2", "space_group": "Immm", "property": "plasma frequency and Fermi velocity", "method": {"name": "r²SCAN", "program": "The DFT code and BoltzTraP2 26.3.1", "known_error": "In our tests on 28 metals, its plasma frequencies missed the measured ones by 13% in the median and were mostly too high, most of all in the magnets Fe and FeSn, at 1.7 and 2.6 times the measured."}, "notes": ["BoltzTraP2 interpolated the bands from 12218 irreducible k-points. The sums over the Fermi surface are at 300 K, without spin–orbit coupling. The plasma frequency is Drude's, unscreened. All electrons are taken to have one mean free path λ, which isn't calculated. Correlations that make electrons heavier are left out.", "These are the figures of the magnetic order that is given, and can change much with that order.", "The remaining notes are on the crystal's structure and ground state.", "The magnetic orders were compared without spin–orbit coupling, which is strong on Rh, and can change which is lowest.", "r²SCAN can give a metal moments that are too large, or that the real one lacks, and can choose the wrong order."], "caution": "Some of these results are doubtful; see the notes after them.", "values": {"plasma_frequency_eV": 4.95, "rms_fermi_velocity_1e5_m_per_s": 6.86, "resistivity_times_mean_free_path_1e-16_ohm_m2": 15.3, "lowest_plasma_frequency_eV": 1.22, "highest_plasma_frequency_eV": 6.55, "resistivity_times_mean_free_path_along_best_axis_1e-16_ohm_m2": 9.06, "resistivity_times_mean_free_path_along_worst_axis_1e-16_ohm_m2": 168}, "structure": {"cell": {"a": 4.705, "b": 4.959, "c": 9.701}, "sites": [["Sr", "4i", 0, 0, 0.3078], ["Rh", "2b", 0, 0.5, 0.5], ["Ir", "4g", 0, 0.2536, 0]], "relaxed_in": "r²SCAN", "starting_structure": "a calculated one from the Alexandria database"}, "ground_state": {"method": "r²SCAN", "program": "dft", "energy_above_hull_meV_per_atom": 13, "magnetic_order": "antiferromagnetic"}, "notes_on_the_results": {"notes": ["The plasma frequency is 6.55 eV along b, 5.38 along a and 1.22 along c, with a root mean square of 4.95. On their own k-mesh, these sums have 0.45 states per eV and atom at the Fermi level.", "The resistivity times λ is 9.06 × 10⁻¹⁶ Ω m² along b, 12.5 along a and 168 along c, with a harmonic mean of 15.3.", "These figures aren't quite converged: between the two densest k-meshes that were used, the lowest, the middle and the highest plasma frequency differ by 0.14, 0.03 and 0.14 eV, and their root mean square by 1%."]}, "run_times": {"this_property": ["r²SCAN single point with band energies, 43 runs (10 atoms, 480 k-points, spin-polarised): from 39 s (bands at 112 k-points) to 2.3 min (bands at 573 k-points) on 16 vCPUs, summing to 40 min.", "BoltzTraP2, band interpolation and Boltzmann transport, 4 runs (10 atoms, 14 bands): from 8 s (112 irreducible k-points) to 31 s (1,876 irreducible k-points) on 4 vCPUs (AMD EPYC), summing to 60 s.", "BoltzTraP2, band interpolation and Boltzmann transport, 2 runs (10 atoms, 14 bands): 1.9 min (5,728 irreducible k-points) and 8.6 min (12,218 irreducible k-points) on 32 vCPUs (Intel Xeon).", "Together these used 16 vCPU-hours."]}}